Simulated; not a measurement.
{"formula": "CdSiP2", "space_group": "I-42d", "property": "the optical frequencies, with the atoms that move in each", "method": {"name": "lattice dynamics at Γ, starting from the crystal as relaxed in revTPSS", "program": "VASP 6.6.1", "run_in": "revTPSS", "as_run": ["VASP calculated the vibrations at Γ from displacements in revTPSS, for the relaxed crystal."], "in_general": "The harmonic frequencies at the zone centre of the primitive cell are calculated in the ground state's own method and magnetic order, for a metal or an insulator. They leave out the longitudinal shift, anharmonicity and the rest of the zone, so they can't show that a crystal is stable. Against 15 or more crystals' measurements, r²SCAN's and HSE06's highest frequency was typically 2 or 3% off, more if soft. Our DFT code gives the force constants, or VASP the forces on displaced atoms, from which our own scripts take them. The scripts impose the crystal's symmetry and the acoustic sum rule, and find the modes."}, "notes": ["VASP calculated the vibrations at Γ from displacements in revTPSS, for the relaxed crystal."], "values": {"lowest_optical_vibration_at_Γ_in_cm⁻¹": 56, "highest_vibration_at_Γ_without_the_longitudinal_shift_in_cm⁻¹": 478}, "structure": {"cell": {"a": 5.703, "c": 10.429}, "sites": [["Cd", "4a", 0, 0, 0], ["Si", "4b", 0, 0, 0.5], ["P", "8d", 0.2967, 0.25, 0.125]], "relaxed_in": "revTPSS", "starting_structure": "a calculated one from the Open Quantum Materials Database"}, "notes_on_the_results": {"notes": ["Optical vibrations at Γ in cm⁻¹, each with the element that has the largest share of its kinetic energy: 56 (×2, 81% Cd), 78 (93% Cd), 98 (37% Cd), 143 (×2, 35% Cd), 238 (×2, 49% P), 270 (×2, 85% P), 284 (85% P), 284 (100% P), 303 (61% P), 316 (100% P), 379 (100% P), 440 (66% Si), 445 (×2, 63% Si), 477 (×2, 52% Si), 478 (55% P). In a polar crystal these are the transverse frequencies.", "Each element's frequency in cm⁻¹, if one of its atoms moved in every primitive cell, all in step, with the other atoms held, as a root mean square over sites and directions: Cd 114, Si 367 and P 317. The root mean square of all the frequencies at Γ, with the three acoustic ones as zero, is 295 cm⁻¹."]}, "run_times": {"this_calculation": ["VASP, revTPSS forces in one displaced cell for Γ phonons, 14 runs (8 atoms): from 80 s (147 k-points) to 5.2 min (600 k-points) on 16 vCPUs, summing to 39 min."]}}